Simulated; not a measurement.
{"formula": "Fe3Pu(BO3)4", "space_group": "C2", "property": "relaxed structure and formation energy", "method": {"name": "r²SCAN+U (U = 2.5 eV on Fe and 1 eV on Pu)", "program": "dft", "known_error": "On 18 oxides and halides of Np and Pu in our tests, each left out of the fit of its elements' energies, it missed measured formation enthalpies by 0.04 eV per atom on average, but, partly against estimated enthalpies, it put some halides 0.05 to 0.27 too low."}, "notes": ["A learned potential took the relaxation's first steps, and DFT finished it. No distortion of lower symmetry was looked for, except any that an order of spins or orbitals brings, so the crystal may be unstable against one.", "The values with spin–orbit coupling rest on a further run, with no atom moved and the spins started along c. All the others leave it out.", "The hull is built from a list of measured and predicted phases of these elements, in the same method. Most of those were relaxed by a learned potential and then loosely by DFT, which in a few left the potential's cell as it was.", "The energies of the metals with a U, and of O₂, F₂ and Cl₂, each have a shift that is fitted to measured formation enthalpies.", "The density takes Pu's mass number as 244.", "A label such as Fe1 counts that element's sites, in the structure's order.", "The formation energy is relative to Fe's fitted energy, Pu's fitted energy, α-rhombohedral B and O₂'s fitted energy.", "Our list of phases has no other structure of this formula, so none was compared.", "The moments on plutonium are the spins alone, without the orbital moment, which opposes the spin and is usually as large or larger. The real moments on plutonium, and their order, may be quite different, or they may vanish. With five 5f electrons plutonium's real moment is about 1 μB at most, and with six it is zero, so a larger spin here doesn't mean a larger real moment.", "Plutonium has no stable isotope, so this crystal is radioactive.", "Its gap is called direct or indirect in the zone of the magnetic cell, which is twice as large as the crystal's primitive cell and folds its bands.", "The formation energy isn't corrected for spin–orbit coupling.", "In our tests on oxides, the gap in r²SCAN with a U missed measured ones by 0.5 eV on average, and was about as often too wide as too narrow.", "With spin–orbit coupling a gap in r²SCAN+U is usually too narrow, so it needn't be nearer the real one than the gap without.", "r²SCAN+U can choose the wrong magnetic order, or give one to a crystal that really has none."], "caution": "Some of these results are doubtful; see the notes after them.", "structure": {"cell": {"a": 7.435, "b": 9.696, "c": 6.102, "beta": 112.06}, "sites": [["Fe", "2a", 0, 0, 0], ["Fe", "4c", 0.2273, 0.3214, 0.5563], ["Pu", "2a", 0, 0.5336, 0], ["B", "2b", 0, 0.0487, 0.5], ["B", "2b", 0, 0.6008, 0.5], ["B", "4c", 0.2248, 0.2699, 0.0546], ["O", "2b", 0, 0.1911, 0.5], ["O", "2b", 0, 0.4585, 0.5], ["O", "4c", 0.0711, 0.9768, 0.3544], ["O", "4c", 0.0867, 0.6674, 0.3666], ["O", "4c", 0.1724, 0.339, 0.2175], ["O", "4c", 0.2095, 0.1304, 0.0226], ["O", "4c", 0.212, 0.8494, 0.0894]], "relaxed_in": "r²SCAN+U (U = 2.5 eV on Fe and 1 eV on Pu)", "before_relaxation": {"source": "a calculated one from the Alexandria database", "space_group": "R32", "cell": {"a": 9.695, "c": 7.706}, "sites": [["Fe", "9d", 0.5512, 0, 0], ["Pu", "3a", 0, 0, 0], ["B", "3b", 0, 0, 0.5], ["B", "9e", 0.4461, 0, 0.5], ["O", "9e", 0.5895, 0, 0.5], ["O", "9e", 0.8566, 0, 0.5], ["O", "18f", 0.026, 0.2151, 0.1843]]}}, "values": {"formation_energy_eV_per_atom": -2.446, "energy_above_hull_meV_per_atom": 20, "band_gap_eV": 1.2, "gap_is_direct": true, "least_direct_gap_eV": 1.2, "density_g_per_cm3": 5.27, "volume_Å3_per_atom": 10.19, "magnetic_order": "antiferromagnetic", "kind_of_order_is_decided_in_this_method": true, "net_moment_μB_per_formula_unit": 0.0, "band_gap_with_spin_orbit_eV": 0.85, "dimensions_of_bonding": 3, "is_polar": true, "nearest_neighbours_Å": {"B–O": 1.37, "Fe–O": 1.96, "Pu–O": 2.39}, "neighbours": {"Fe1 and Fe2": "6 O at 1.96 to 2.08 Å [FeO₆ octahedron, angles 77 to 100°]", "Pu": "6 O (2 at 2.39, 2 at 2.41 and 2 at 2.45 Å) [distorted PuO₆ trigonal prism; 2 more O at 2.99 Å]", "B1, B2 and B3": "3 O at 1.37 to 1.38 Å", "O1, O2, O3 and O7": "1 B at 1.38 Å and 2 Fe at 2.03 to 2.08 Å", "O4, O5 and O6": "1 B at 1.37 Å, 1 Fe at 1.96 to 1.97 Å (B–O–Fe 131 to 136°) and 1 Pu at 2.39 to 2.45 Å"}, "shortest_distances_of_other_pairs_Å": {"Fe–Fe": 3.19, "Fe–Pu": 3.73}, "lowest_mixture_of_other_formulas": [{"formula": "Fe3B7O14", "space_group": "Cc", "share_of_atoms": 0.4, "formation_energy_eV_per_atom": -2.393, "structure_is_by_analogy": true}, {"formula": "FeBO3", "space_group": "R-3c", "share_of_atoms": 0.333, "formation_energy_eV_per_atom": -2.195, "structure_is_from": "the Materials Project"}, {"formula": "PuO2", "space_group": "Fm-3m", "share_of_atoms": 0.15, "formation_energy_eV_per_atom": -3.613, "structure_is_from": "the Materials Project"}, {"formula": "Fe2O(BO3)", "space_group": "P2_1/c", "share_of_atoms": 0.117, "formation_energy_eV_per_atom": -2.018, "structure_is_from": "the Materials Project"}], "energy_above_that_mixture_meV_per_atom": 20}, "notes_on_the_results": {"notes": ["The crystal's relaxation began in space group R32 with 20 atoms in the primitive cell, and didn't keep that symmetry.", "Through its 6 O, each Fe shares edges with 2 Fe, and corners with 2 Pu and 6 B. Through its 6 O, Pu shares corners with 6 Fe and 6 B. Through its 3 O, B1 shares corners with 6 Fe. Through their 3 O, B2 and B3 each share corners with 4 Fe and 2 Pu.", "Occupations of the d and f shells' natural orbitals, out of 1 for each spin, with U = 2.5 eV on Fe and 1 eV on Pu: Fe2, majority 1.00 × 3, 0.99 × 2 and minority 0.24 × 2, 0.09, 0.08, 0.06; Fe1, majority 1.00 × 3, 0.99 × 2 and minority 0.24 × 2, 0.09, 0.08, 0.07; Pu, majority 0.99 × 4, 0.98, 0.05, 0.04 and minority 0.04, 0.03, 0.02 × 4, 0.01. These 5f orbitals are found without spin–orbit coupling, which would mix them, so the real states are combinations of them.", "The electrons with a U may settle in several states, and this is the lowest that a search found in this cell. The orbitals with a U have less symmetry than the starting structure, and the atoms were free to follow. An order of f orbitals can distort a crystal far more here than it really does.", "Its band edges weren't searched for again with spin–orbit coupling, so its gap with that may be too wide."]}, "run_times": {"relaxation_and_ground_state": ["The learned potential PET-OMat, first guess at the structure, which DFT may not use (20 atoms): 13 s on 4 vCPUs (AMD EPYC).", "r²SCAN+U single point, 13 runs (spin-polarised): from 65 s (40 atoms, 12 k-points, light settings) to 10 min (20 atoms, 54 k-points) on 4 vCPUs, summing to 56 min.", "r²SCAN+U single point, 19 runs (spin-polarised): from 42 s (20 atoms, 4×4×4 k-mesh, light settings) to 4.6 min (20 atoms, 192 k-points) on 16 vCPUs (Intel Xeon), summing to 39 min.", "r²SCAN+U search for the lowest filling of the orbitals, 3 runs (spin-polarised, light settings): from 97 s (40 atoms, 9 k-points) to 8.7 min (20 atoms, 18 k-points) on 4 vCPUs, summing to 16 min.", "r²SCAN+U relaxation, 3 runs (spin-polarised): from 3.5 min (40 atoms, 24 k-points, 7 steps) to 6.9 min (20 atoms, 100 k-points, 10 steps) on 16 vCPUs (Intel Xeon), summing to 15 min.", "r²SCAN+U single point with band energies, 3 runs (40 atoms, spin-polarised): from 51 s (18 k-points, bands at 10 k-points) to 3.9 min (108 k-points, bands at 34 k-points) on 16 vCPUs (Intel Xeon), summing to 7.7 min.", "r²SCAN+U+SOC single point with band energies (40 atoms, 18 k-points, bands at 10 k-points): 11 min on 16 vCPUs (Intel Xeon).", "Together these used 24 vCPU-hours."]}}